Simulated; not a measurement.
{"formula": "CsCuPuS3", "space_group": "Cmcm", "property": "effective masses", "method": {"name": "r²SCAN+rVV10 without spin–orbit coupling or phonons, as the bare bands' conductivity masses, averaged over each edge's carriers at 300 K", "program": "The DFT code and BoltzTraP2 26.3.1", "known_error": "We have no test on magnets or on bands as narrow as its electrons', whose masses depend strongly on the functional, and whose real carriers often hop as small polarons."}, "notes": ["A carrier's mass is the harmonic mean over directions.", "The distance to the next band is the least at one k-point, among the states within 0.1 eV of the edge.", "A density-of-states mass is that of one band with both spins which would hold as many carriers.", "The moments are held in their order, which a real crystal may have lost at 300 K. Another order, even of nearly the same energy, can halve or double a heavy mass.", "Values are capped at 50 mₑ. A heavier mass is only rough, and the interpolation's noise can make it far too light.", "In reality an actinide's 5f bands are much changed by spin–orbit coupling and by correlation, which are left out, so the figures for any edge that is made of them are only a rough guide.", "Coordinates of k are in the reciprocal axes of the conventional cell.", "The remaining notes are on the crystal's structure and ground state.", "A partly filled 5f shell has several states in r²SCAN, and a calculation can end in one that is up to 0.1 eV per atom above the lowest, with another gap and another ranking of the magnetic orders.", "r²SCAN puts the filled 5f levels of plutonium too high and the empty ones too low, so the real gap may be much wider than r²SCAN's.", "r²SCAN+rVV10 can choose the wrong magnetic order, or give one to a crystal that really has none."], "caution": "Some of these results are doubtful; see the notes after them.", "values": {"electron_mass_mₑ": 7.6, "electron_masses_by_direction_mₑ": {"along a": 4.0, "along c": 7.0, "along b": "over 50"}, "electron_density_of_states_mass_mₑ": 6.4, "effective_density_of_conduction_states_at_300_K_per_cm3": 4.1e+20, "conduction_bottom_at": "zone-boundary point k = (0.5, 0.5, 0)", "distance_to_the_next_conduction_band_of_its_spin_eV": 0.0, "distance_to_the_conduction_bottom_of_the_other_spin_eV": 1.32, "hole_mass_mₑ": 2.4, "hole_masses_by_direction_mₑ": {"along c": 0.97, "along a": 5.5, "along b": 22}, "hole_density_of_states_mass_mₑ": 2.5, "effective_density_of_valence_states_at_300_K_per_cm3": 9.9e+19, "valence_top_at": "Γ", "distance_to_the_next_valence_band_of_its_spin_eV": 0.19, "distance_to_the_valence_top_of_the_other_spin_eV": 0.41}, "structure": {"cell": {"a": 3.996, "b": 15.064, "c": 10.293}, "sites": [["Cs", "4c", 0, 0.26, 0.25], ["Cu", "4c", 0, 0.5359, 0.25], ["Pu", "4a", 0, 0, 0], ["S", "4c", 0, 0.949, 0.25], ["S", "8f", 0, 0.3865, 0.559]], "relaxed_in": "r²SCAN+rVV10", "starting_structure": "a calculated one from the Alexandria database"}, "ground_state": {"method": "r²SCAN+rVV10", "program": "dft", "energy_above_hull_meV_per_atom": 0, "magnetic_order": "ferromagnetic", "kind_of_order_is_decided_in_this_method": false}, "notes_on_the_results": {"notes": ["Electrons, whose edge lies at the zone-boundary point k = (0.5, 0.5, 0): 4.02 mₑ along a, 6.96 along c and 270 along b, with a harmonic mean of 7.57. Their density-of-states mass, that of one band with both spins which would hold as many carriers as all their valleys do, is 6.39 mₑ. At the edge's own wavevector, the next band of its spin lies 0.09 eV higher. Among the states within 0.1 eV of the edge, that vertical distance falls to zero. The other spin's edge lies about 1.32 eV higher.", "HSE06 puts the conduction bottom near k = (0.33, 0, 0), so the electrons' masses may differ from these.", "HSE06 puts the valence top at zone-boundary point k = (0, 1, 0), so the holes' masses may differ from these.", "The gap of these bands, 0.27 eV, is well under HSE06's, 1.24, so their edges may be other states than the real ones, or have other shapes.", "A check of the slopes at some points suggests that the interpolation makes the electrons about 7% too light.", "The remaining notes are on the crystal's structure and ground state.", "The ground state's moments on plutonium are the spins alone, without the orbital moments that spin–orbit coupling brings. The real moments on plutonium, and their order, may be quite different, or they may vanish.", "The magnetic order is undecided, since the lowest states are too close to rank with confidence."]}, "run_times": {"this_property": ["r²SCAN+rVV10 single point with band energies, 6 runs (12 atoms, 120 k-points, spin-polarised): from 64 s (bands at 1 k-point) to 2.8 min (bands at 320 k-points) on 16 vCPUs (Intel Xeon), summing to 11 min.", "BoltzTraP2, band interpolation and Boltzmann transport (12 atoms, 14 bands, 529 irreducible k-points): 6 s on 4 vCPUs (AMD EPYC).", "Together these used 3.0 vCPU-hours."]}}